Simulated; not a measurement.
{"formula": "NbTe2", "space_group": "R3m", "property": "orbital make-up of the electronic states", "method": {"name": "r²SCAN+rVV10, with Löwdin's projections of the states", "program": "our DFT code", "known_error": "In our tests on 61 crystals, our DFT code and VASP agreed within 0.05 eV on a centre and 1 point on a share nine times in ten, but another choice of orbitals often changes a share by 10 to 60% of itself, and typically moves a centre by 0.1 eV, or by 0.3 for an early metal's d and 0.7 for a metal's p."}, "notes": ["Our DFT code projects the states on free atoms' orbitals, made orthogonal by Löwdin's method, and our own script averages over energy, so counts and shares are approximate.", "A shell's centre is the mean energy of the middle 80% of its filled states, over all its element's atoms, and its marks are the means around their 10% and 90% points. Its count includes its share of the bonds, so a formally empty shell has one too.", "Energies are from the Fermi level, and states are counted down to −17 eV. A shell may have gaps between its marks, so its centre is a mean and needn't be a level. Weight in a distant band can pull a mark far out, and the centre too.", "Densities of states are of both spins, and are converged to about 5%, except beside narrow peaks and in dips. Those at the Fermi level are averaged over about 0.1 eV, so beside a steep edge they take in its tail.", "The rest of the states lies in shells that aren't named, such as most elements' outer s, or in no orbital, as between the atoms. Most metals' empty p shells aren't projected on, so their neighbours' counts and shares take in part of that weight.", "These states are calculated without spin–orbit coupling, which would split Te 5p.", "The remaining notes are on the crystal's structure and ground state.", "r²SCAN+rVV10 can give a metal moments that are too large, or that the real one lacks, and can choose the wrong order."], "caution": "The crystal's structure or ground state is in some doubt; see the notes after the results.", "values": {"filled_shells": {"Nb 4d": {"electrons_per_atom": 4.3, "centre_eV": -2.37, "lower_mark_eV": null, "upper_mark_eV": -0.6}, "Te 5s": {"electrons_per_atom": 1.8, "centre_eV": -11.16, "lower_mark_eV": -12.0, "upper_mark_eV": -7.5}, "Te 5p": {"electrons_per_atom": 4.2, "centre_eV": -2.78, "lower_mark_eV": -4.7, "upper_mark_eV": -1.0}}, "states_at_the_fermi_level_per_eV_per_atom": 0.41, "mean_states_per_eV_per_atom_in_ranges_from_the_fermi_level": {"−1.5 to 0 eV": 0.78, "−0.3 to 0 eV": 0.27, "0 to 0.3 eV": 0.58, "0 to 1.5 eV": 0.31}, "shares_at_the_fermi_level_percent": {"Nb 4d": 66, "Te 5p": 27, "Te 5s": 1, "the rest": 6}, "states_at_the_fermi_level_per_eV_per_atom_of_its_element": {"Nb 4d": 0.8, "Te 5s": 0.009, "Te 5p": 0.16}}, "structure": {"cell": {"a": 3.708, "c": 20.865}, "sites": [["Nb", "3a", 0, 0, 0], ["Te", "3a", 0, 0, 0.2464], ["Te", "3a", 0, 0, 0.4208]], "relaxed_in": "r²SCAN+rVV10", "starting_structure": "a calculated one from the Open Quantum Materials Database"}, "ground_state": {"method": "r²SCAN+rVV10", "program": "our DFT code", "energy_above_hull_meV_per_atom": 0, "magnetic_order": "ferromagnetic", "kind_of_order_is_decided_in_this_method": false}, "notes_on_the_results": {"notes": ["Part of Nb 4d lies far down, among the s bands, which pull its lower mark down to −6.6 eV, so that isn't given as a value.", "Within 1.5 eV of the Fermi level the density of states, per eV and atom and averaged over about 0.1 eV, is highest (1.41) at the lower end of that range. Within 1.5 eV of the Fermi level it is lowest (0.057) at +0.90 eV.", "The remaining notes are on the crystal's structure and ground state.", "The magnetic order is undecided, since the lowest states are too close to rank with confidence."]}, "run_times": {"this_property": ["Our DFT code, r²SCAN+rVV10 single point with density of states (3 atoms, 11×11×11 k-mesh, 21×21×21 k-mesh for the density of states, spin-polarised): 53 s on 16 vCPUs (AMD EPYC)."]}}